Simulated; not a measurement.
{"formula": "RbNaAgBi", "space_group": "P2_1/m", "property": "band gap", "method": {"name": "HSE06, without phonons or spin–orbit coupling, but for the values that name the coupling", "program": "dft", "known_error": "In our tests on 56 compounds of Tl, Pb or Bi, HSE06 without spin–orbit coupling missed the measured gap by 0.5 eV on average, and was usually too wide."}, "notes": ["HSE06's band edges were sought on its k-mesh, at points where the ground state's bands lie at or near their edges, and where its own levels pointed to a narrower gap. So a place that symmetry doesn't fix is usually taken from those bands, and is only rough.", "The change that spin–orbit coupling makes to the gap is from HSE06 made self-consistent with it.", "In our tests on 16 gaps under 4 eV, HSE06 with the coupling was 0.2 eV narrower than measured on average, and it can be 1 eV narrower in an ionic crystal.", "Coordinates of k are in the reciprocal axes of the conventional cell."], "structure": {"cell": {"a": 5.982, "b": 5.886, "c": 7.592, "beta": 105.35}, "sites": [["Rb", "2e", 0.4233, 0.25, 0.8205], ["Na", "2e", 0.8034, 0.25, 0.5082], ["Ag", "2a", 0, 0, 0], ["Bi", "2e", 0.2261, 0.25, 0.3055]], "relaxed_in": "r²SCAN+rVV10", "starting_structure": "a calculated one from the Open Quantum Materials Database"}, "values": {"band_gap_eV": 1.09, "gap_type": "indirect", "valence_top_at": "zone-boundary point k = (0, 0, 0.5)", "conduction_bottom_at": "near k = (0.03, 0, 0.03)", "least_direct_gap_eV": 1.38, "least_direct_gap_at": "near k = (0.03, 0, −0.22)", "band_gap_with_spin_orbit_eV": 0.72, "least_direct_gap_with_spin_orbit_eV": 0.94}, "ground_state": {"method": "r²SCAN+rVV10", "program": "dft", "energy_above_hull_meV_per_atom": 13, "band_gap_eV": 0.94, "band_gap_with_spin_orbit_eV": 0.61, "magnetic_order": "none"}, "run_times": {"this_property": ["HSE06 single point with band energies, 2 runs (8 atoms): 6 s (18 k-points, bands at 2 k-points) and 28 s (80 k-points, bands at 5 k-points) on 16 vCPUs.", "HSE06+SOC single point with band energies (8 atoms, 18 k-points, bands at 2 k-points): 29 s on 16 vCPUs (AMD EPYC).", "Together these used 17 vCPU-minutes."]}}